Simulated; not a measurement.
{"formula": "Zr2Pt4Zn3", "space_group": "C2/m", "property": "orbital make-up of the electronic states", "method": {"name": "r²SCAN, with Löwdin's projections of the states", "program": "our DFT code", "known_error": "In our tests on 61 crystals, our DFT code and VASP agreed within 0.05 eV on a centre and 1 point on a share nine times in ten, but another choice of orbitals often changes a share by 10 to 60% of itself, and typically moves a centre by 0.1 eV, or by 0.3 for an early metal's d and 0.7 for a metal's p."}, "notes": ["Our DFT code projects the states on free atoms' orbitals, made orthogonal by Löwdin's method, and our own script averages over energy, so counts and shares are approximate.", "A shell's centre is the mean energy of the middle 80% of its filled states, over all its element's atoms, and its marks are the means around their 10% and 90% points. Its count includes its share of the bonds, so a formally empty shell has one too.", "In our tests against measurement (in arXiv:1505.05245 and arXiv:2007.11150), r²SCAN put the d states of Zn and Cd 1.6 to 3.2 eV too high.", "Energies are from the Fermi level, and states are counted down to −12 eV, or −17 for Zr 4d and Zn 3d. A shell may have gaps between its marks, so its centre is a mean and needn't be a level. Weight in a distant band can pull a mark far out, and the centre too.", "Densities of states are of both spins, and are converged to about 5%, except beside narrow peaks and in dips. Those at the Fermi level are averaged over about 0.1 eV, so beside a steep edge they take in its tail.", "The rest of the states lies in shells that aren't named, such as most elements' outer s, or in no orbital, as between the atoms. Most metals' empty p shells aren't projected on, so their neighbours' counts and shares take in part of that weight.", "These states are calculated without spin–orbit coupling, which would split Pt 5d."], "values": {"filled_shells": {"Zr 4d": {"electrons_per_atom": 3.3, "centre_eV": -3.35, "lower_mark_eV": -6.6, "upper_mark_eV": -0.6}, "Pt 5d": {"electrons_per_atom": 9.0, "centre_eV": -3.96, "lower_mark_eV": -5.9, "upper_mark_eV": -2.2}, "Zn 3d": {"electrons_per_atom": 9.9, "centre_eV": -7.82, "lower_mark_eV": -8.2, "upper_mark_eV": -7.1}}, "states_at_the_fermi_level_per_eV_per_atom": 0.3, "mean_states_per_eV_per_atom_in_ranges_from_the_fermi_level": {"−1.5 to 0 eV": 0.37, "−0.3 to 0 eV": 0.28, "0 to 0.3 eV": 0.32, "0 to 1.5 eV": 0.51}, "shares_at_the_fermi_level_percent": {"Zr 4d": 41, "Pt 5d": 23, "Zn 3d": 1, "the rest": 35}, "states_at_the_fermi_level_per_eV_per_atom_of_its_element": {"Zr 4d": 0.55, "Pt 5d": 0.16, "Zn 3d": 0.007}}, "structure": {"cell": {"a": 8.78, "b": 4.077, "c": 8.451, "beta": 108.3}, "sites": [["Zr", "4i", 0.3158, 0, 0.7738], ["Pt", "4i", 0.0296, 0, 0.3384], ["Pt", "4i", 0.3444, 0, 0.1102], ["Zn", "2a", 0, 0, 0], ["Zn", "4i", 0.3528, 0, 0.4431]], "relaxed_in": "r²SCAN", "starting_structure": "a calculated one from the Alexandria database"}, "ground_state": {"method": "r²SCAN", "program": "our DFT code", "energy_above_hull_meV_per_atom": 53, "magnetic_order": "none"}, "notes_on_the_results": {"notes": ["Within 1.5 eV of the Fermi level the density of states, per eV and atom and averaged over about 0.1 eV, is highest (0.75) at +1.30 eV. Within 1.5 eV of the Fermi level it is lowest (0.24) at −0.35 eV."]}, "run_times": {"this_property": ["Our DFT code, r²SCAN single point with density of states (9 atoms, 500 k-points, 2,592-point k-mesh for the density of states): 45 s on 16 vCPUs (AMD EPYC)."]}}